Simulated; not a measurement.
{"material": "amorphous SiO₂/largely crystalline HfO₂ with an oxide layer of Ca, at 3.6×10¹⁴ cations/cm²", "family": "thinner and thicker dipole layers between amorphous silica and largely crystalline hafnia", "design": {"dopant": "Ca", "codopant": null, "share": 50, "cations": 4}, "added_cations_1e14_per_cm2": {"Ca": 3.63}, "method": "Learned potentials made this structure. NEP89 quenched the two films, and PET-MAD relaxed them, and then, with every mass set to 25 u, melted the middle of the stack at 5000 K, held it at 3200 K for 4.5 ps, cooled it to 1400 K in 9 ps and then to 100 K, and relaxed it. r²SCAN at 500 eV (PAW, Γ point, dipole correction) then relaxed it for up to 12 steps, towards 0.12 eV/Å. Atoms tagged 0 stayed where the potentials put them, and those tagged 2 moved as one body. The undoped stacks' and crystalline oxides' values were calculated beforehand in the DFT code, with the same PAW files. A threshold shift is the vacuum step of a blank, which is the same stack with a layer of HfO₂, less this stack's. The blank's layer has as many cations as this one. What HSE06 adds to the blank is taken from a blank with eight. No cell was tested for whether bonds still join the silica to the hafnia.", "check_against_measurements": "At this dose the method failed its check. With La, Al and Y, mean shifts from the blank were 0.165 V off, where predicting no shift gives 0.166, though the three came out in the measured order. From the stack with no layer, which wasn't the check's zero, they were 0.05 V off. The measured values were interpolated or scaled from other doses, and the other elements and quantities are unchecked at this one. No measured shift was compared for Ca.", "limits": "There is no silicon channel, gate metal or fixed charge, and the layer was put at the interface by hand. The potentials have no explicit long-range electrostatics. PET-MAD's energies favour large dipoles more than r²SCAN's do, so it probably exaggerates differences between layers. The slab's free faces can set its gap. The melt's height is fixed by an assumed volume for each oxide, which the added thickness mostly repeats.", "note": "This is one small glass. Its step scatters from glass to glass by 0.6 to 1.2 V, depending on the layer, so only the mean of many is a prediction. A state's shares are as the DFT code divides it among the atoms, and another division would give other shares.", "zero_of_the_shifts": "The blank only adds HfO₂ to HfO₂, which should shift nothing, yet its vacuum step lies 0.21 ± 0.05 V from that of the stack with no layer, for an unknown cause. So the zero of these shifts is unsure by about that much, and those from the blank were mostly more negative than the measured ones.", "threshold_shift_of_all_cells_V": {"mean": -0.455, "standard_error": 0.08, "cells": 128, "mean_from_the_stack_with_no_layer": -0.241}, "r2SCAN": {"vacuum_step_hafnia_less_silica_eV": -1.323, "slab_gap_eV": 3.768, "highest_filled_state_shares": {"O": 0.95, "Si": 0.01, "Hf": 0.03, "Ca": 0.01}, "lowest_empty_state_shares": {"O": 0.4, "Si": 0.0, "Hf": 0.6, "Ca": 0.0}, "threshold_shift_V": 0.324, "largest_force_left_eV_per_angstrom": 0.119, "dopants": {"Ca": {"effective_coordination_number": 4.63, "oxygen_bond_angstrom": 2.333, "share_of_its_oxygens_on_Si": 0.65, "share_of_its_oxygens_on_Hf": 0.55}}, "Si_O_Si_bridges": 42, "oxygens_on_one_Si": 14, "O_O_bonds": 0}, "structure_from_the_learned_potentials": {"cell_angstrom": [10.5, 10.5, 28.0], "elements": "O O Si O O O O Si Si O O Si O O O Si O O Si Si Si O O Si O O O Si O O Si Si O O O O O Si Si O O O Si Si O O Si O O Si O O O O O O O O O Si O Si Si O O O O Si Si O O Si O Hf O Hf O Hf Hf O O Hf Hf O O O O Hf O O O O O O O Hf O Hf O Hf O Hf O O Hf O O Hf O O O Hf O Hf O O O O O Hf O O O Hf O O O O Hf Hf O Hf Hf Hf O O O Hf O O O O O Hf O Ca Ca O Ca O O Ca", "tags": "01110100010100111001001000001100110001001010111011101010000110101111011111221112112122221122211211111212211122222222111112111212122112122221122211111111", "positions_angstrom": [[2.293, 9.936, 7.454], [7.818, 0.581, 10.315], [4.225, 7.17, 11.942], [3.912, 3.777, 11.145], [10.026, 10.475, 7.66], [2.686, 7.33, 12.475], [7.614, 9.796, 6.351], [3.198, 8.731, 6.86], [0.568, 2.601, 8.928], [4.913, 8.566, 12.359], [9.346, 1.275, 5.563], [4.319, 10.05, 12.02], [1.461, 1.271, 8.935], [9.196, 4.045, 5.694], [6.817, 3.74, 16.359], [6.308, 6.366, 10.057], [4.777, 6.904, 10.448], [6.15, 9.936, 8.506], [1.002, 10.329, 8.354], [6.885, 3.172, 17.93], [3.392, 6.002, 7.736], [3.493, 7.612, 8.013], [8.36, 2.483, 18.06], [0.441, 7.893, 6.06], [5.853, 1.203, 6.545], [0.282, 7.858, 7.701], [1.754, 5.787, 7.803], [6.083, 5.442, 7.002], [7.466, 7.336, 10.486], [5.312, 0.335, 10.992], [0.398, 6.431, 8.512], [9.341, 2.633, 6.483], [6.33, 4.89, 10.865], [9.009, 3.889, 15.027], [2.081, 8.043, 5.788], [0.166, 2.857, 7.386], [4.703, 9.292, 6.378], [2.926, 4.462, 10.037], [6.062, 10.117, 6.89], [10.09, 9.16, 5.479], [5.902, 1.92, 18.145], [6.029, 2.026, 9.006], [5.223, 4.39, 11.932], [9.2, 10.286, 6.254], [1.036, 9.388, 9.669], [1.571, 3.657, 9.653], [1.163, 9.844, 11.367], [9.614, 5.577, 7.916], [10.11, 0.102, 11.074], [4.273, 9.611, 14.956], [9.751, 2.433, 9.844], [6.267, 6.156, 8.445], [4.734, 5.816, 12.75], [4.55, 5.86, 6.535], [2.885, 9.954, 11.297], [10.116, 6.56, 5.548], [7.469, 5.895, 6.229], [5.995, 3.833, 7.006], [8.076, 2.392, 7.463], [6.299, 0.575, 9.726], [5.488, 8.567, 15.16], [9.087, 5.544, 6.339], [9.133, 1.398, 10.975], [3.85, 4.76, 8.706], [0.613, 8.306, 11.785], [5.55, 3.568, 13.274], [2.363, 5.812, 10.716], [1.234, 6.755, 11.531], [6.465, 2.39, 7.488], [8.952, 2.22, 12.313], [0.184, 6.604, 10.094], [7.818, 4.806, 15.604], [0.718, 2.109, 14.858], [9.466, 2.05, 16.094], [4.608, 0.583, 20.512], [8.1, 1.844, 22.091], [0.924, 6.815, 16.461], [1.255, 6.291, 18.411], [4.416, 0.507, 18.285], [6.346, 2.996, 22.52], [2.802, 8.929, 14.766], [6.604, 7.385, 16.266], [9.846, 4.43, 20.988], [9.743, 10.236, 18.556], [4.607, 5.832, 20.506], [9.853, 0.554, 22.465], [1.096, 0.588, 20.507], [4.602, 7.092, 22.088], [2.922, 1.818, 18.126], [0.196, 8.536, 14.754], [9.855, 8.245, 22.518], [8.103, 8.56, 20.705], [4.604, 8.559, 20.699], [2.961, 7.332, 18.508], [6.816, 5.783, 14.767], [4.6, 1.845, 22.091], [6.452, 4.45, 18.836], [4.457, 6.136, 18.433], [9.765, 0.119, 15.647], [7.8, 0.33, 18.064], [4.387, 0.142, 16.219], [1.097, 1.845, 22.09], [1.343, 9.922, 16.844], [1.097, 3.312, 20.698], [1.099, 7.096, 22.085], [2.787, 4.79, 18.586], [10.097, 7.619, 18.555], [1.637, 7.112, 14.438], [6.356, 0.554, 22.462], [4.6, 3.306, 20.696], [2.849, 5.803, 22.45], [9.852, 9.682, 20.991], [8.095, 5.838, 20.507], [2.848, 4.426, 20.986], [8.097, 3.311, 20.7], [1.091, 5.836, 20.505], [8.32, 5.955, 16.655], [1.197, 0.114, 12.85], [4.899, 6.111, 16.474], [10.164, 8.746, 16.737], [4.208, 3.268, 15.626], [2.85, 8.242, 22.516], [2.876, 9.917, 18.97], [4.648, 4.933, 14.809], [9.894, 5.039, 18.833], [6.35, 5.803, 22.464], [6.4, 7.069, 18.286], [6.35, 8.244, 22.521], [1.067, 0.019, 14.745], [6.355, 9.678, 20.994], [8.108, 0.587, 20.509], [1.256, 0.67, 18.404], [8.486, 6.462, 18.613], [6.348, 4.429, 20.99], [0.376, 2.21, 17.467], [9.847, 2.996, 22.518], [2.85, 0.553, 22.458], [8.101, 7.092, 22.092], [2.849, 2.994, 22.516], [6.22, 9.896, 18.82], [7.576, 1.016, 16.202], [1.102, 8.562, 20.694], [9.846, 5.804, 22.46], [2.853, 9.678, 20.991], [8.095, 8.675, 16.919], [10.408, 3.584, 13.19], [2.259, 3.34, 16.641], [4.452, 0.148, 13.603], [5.753, 1.813, 14.96], [2.75, 5.499, 14.853], [0.638, 5.964, 12.871], [9.191, 8.586, 10.282]]}, "structure_after_r2SCAN": {"cell_angstrom": [10.5, 10.5, 28.0], "elements": "O O Si O O O O Si Si O O Si O O O Si O O Si Si Si O O Si O O O Si O O Si Si O O O O O Si Si O O O Si Si O O Si O O Si O O O O O O O O O Si O Si Si O O O O Si Si O O Si O Hf O Hf O Hf Hf O O Hf Hf O O O O Hf O O O O O O O Hf O Hf O Hf O Hf O O Hf O O Hf O O O Hf O Hf O O O O O Hf O O O Hf O O O O Hf Hf O Hf Hf Hf O O O Hf O O O O O Hf O Ca Ca O Ca O O Ca", "tags": "01110100010100111001001000001100110001001010111011101010000110101111011111221112112122221122211211111212211122222222111112111212122112122221122211111111", "positions_angstrom": [[2.293, 9.936, 7.454], [7.823, 0.557, 10.264], [4.205, 7.232, 11.844], [3.909, 3.766, 11.109], [10.026, 10.475, 7.66], [2.671, 7.407, 12.355], [7.614, 9.796, 6.351], [3.198, 8.731, 6.86], [0.568, 2.601, 8.928], [4.908, 8.611, 12.297], [9.346, 1.275, 5.563], [4.282, 10.073, 11.908], [1.461, 1.271, 8.935], [9.196, 4.045, 5.694], [6.592, 4.039, 16.055], [6.314, 6.401, 10.036], [4.784, 6.96, 10.371], [6.15, 9.936, 8.506], [1.002, 10.329, 8.354], [6.703, 3.499, 17.643], [3.392, 6.002, 7.736], [3.493, 7.612, 8.013], [8.188, 2.828, 17.735], [0.441, 7.893, 6.06], [5.853, 1.203, 6.545], [0.282, 7.858, 7.701], [1.754, 5.787, 7.803], [6.083, 5.442, 7.002], [7.47, 7.359, 10.48], [5.308, 0.369, 10.943], [0.398, 6.431, 8.512], [9.341, 2.633, 6.483], [6.331, 4.926, 10.823], [8.843, 4.142, 14.761], [2.081, 8.043, 5.788], [0.166, 2.857, 7.386], [4.703, 9.292, 6.378], [2.915, 4.46, 10.021], [6.062, 10.117, 6.89], [10.09, 9.16, 5.479], [5.744, 2.232, 17.881], [6.029, 2.026, 9.006], [5.21, 4.43, 11.863], [9.2, 10.286, 6.254], [0.998, 9.375, 9.641], [1.556, 3.661, 9.655], [1.174, 9.889, 11.294], [9.614, 5.577, 7.916], [10.086, 0.106, 11.04], [4.096, 9.812, 14.804], [9.758, 2.45, 9.859], [6.267, 6.156, 8.445], [4.644, 5.846, 12.634], [4.55, 5.86, 6.535], [2.888, 9.908, 11.14], [10.116, 6.56, 5.548], [7.469, 5.895, 6.229], [5.995, 3.833, 7.006], [8.076, 2.392, 7.463], [6.304, 0.579, 9.699], [5.341, 8.83, 15.019], [9.087, 5.544, 6.339], [9.103, 1.39, 10.951], [3.85, 4.76, 8.706], [0.615, 8.37, 11.784], [5.577, 3.662, 13.209], [2.36, 5.822, 10.672], [1.242, 6.812, 11.468], [6.465, 2.39, 7.488], [8.842, 2.193, 12.282], [0.184, 6.644, 10.083], [7.66, 5.074, 15.322], [0.552, 2.363, 14.582], [9.281, 2.304, 15.801], [4.413, 0.929, 20.242], [7.905, 2.191, 21.821], [0.687, 7.037, 16.206], [1.067, 6.592, 18.154], [4.219, 0.85, 18.041], [6.151, 3.342, 22.25], [2.666, 9.083, 14.621], [6.465, 7.613, 16.025], [9.651, 4.777, 20.719], [9.556, 10.556, 18.308], [4.412, 6.179, 20.237], [9.658, 0.901, 22.196], [0.902, 0.934, 20.238], [4.407, 7.439, 21.818], [2.719, 2.145, 17.875], [0.08, 8.805, 14.525], [9.661, 8.592, 22.248], [7.908, 8.907, 20.435], [4.41, 8.906, 20.43], [2.763, 7.654, 18.161], [6.69, 6.068, 14.484], [4.406, 2.191, 21.821], [6.273, 4.761, 18.563], [4.269, 6.472, 18.183], [9.604, 0.37, 15.363], [7.612, 0.654, 17.84], [4.164, 0.396, 16.014], [0.903, 2.192, 21.82], [1.172, 10.204, 16.604], [0.902, 3.658, 20.429], [0.904, 7.442, 21.815], [2.617, 5.116, 18.374], [9.949, 7.936, 18.307], [1.493, 7.317, 14.288], [6.162, 0.901, 22.193], [4.405, 3.653, 20.426], [2.654, 6.149, 22.181], [9.658, 10.029, 20.722], [7.901, 6.185, 20.238], [2.654, 4.772, 20.716], [7.902, 3.658, 20.431], [0.896, 6.182, 20.235], [8.157, 6.178, 16.425], [1.292, 0.315, 12.667], [4.796, 6.324, 16.262], [9.984, 9.033, 16.47], [3.998, 3.403, 15.4], [2.655, 8.589, 22.247], [2.689, 10.244, 18.703], [4.528, 5.077, 14.68], [9.708, 5.363, 18.592], [6.156, 6.149, 22.194], [6.222, 7.378, 18.05], [6.155, 8.591, 22.252], [0.94, 0.289, 14.546], [6.161, 10.024, 20.724], [7.913, 0.934, 20.24], [1.063, 0.983, 18.141], [8.311, 6.8, 18.352], [6.154, 4.776, 20.721], [0.186, 2.492, 17.17], [9.653, 3.343, 22.248], [2.655, 0.9, 22.189], [7.907, 7.439, 21.822], [2.654, 3.341, 22.246], [6.026, 10.222, 18.565], [7.411, 1.262, 15.956], [0.907, 8.909, 20.424], [9.652, 6.15, 22.191], [2.658, 10.025, 20.722], [7.944, 8.899, 16.698], [10.241, 3.771, 12.921], [2.047, 3.655, 16.361], [4.32, 0.271, 13.431], [5.587, 1.959, 14.743], [2.65, 5.723, 14.769], [0.589, 6.042, 12.781], [9.172, 8.622, 10.314]]}, "run_times": ["melt and quench of 2 cells with the learned potential PET-MAD, 64 runs (152 atoms): 1,801 to 5,402 s each on 4 vCPUs (AMD EPYC, Intel Xeon).", "r²SCAN relaxation, 128 runs (152 atoms): 85 to 883 s each on 16 vCPUs (AMD EPYC, Intel Xeon).", "HSE06 single point, 4 runs (152 atoms): 352 to 643 s each on 16 vCPUs (AMD EPYC, Intel Xeon)."]}